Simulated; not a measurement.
{"formula": "BaCuTiS3", "space_group": "Cmcm", "property": "refractive index and optical absorption", "method": {"name": "r²SCAN by independent particles, moved to HSE06's gap, without excitons, local fields, phonons or spin–orbit coupling", "program": "dft", "known_error": "We have no test on magnets, and in our tests on 54 other crystals with direct gaps over 1.2 eV, it missed the refractive index measured below the gap by 3% on average."}, "notes": ["HSE06 can hold up moments and open a false gap in a compound that is really a metal, as many with one d electron or a mixed valence are.", "The onsets share the error of HSE06's gap. In our tests on 44 magnetic insulators of 3d metals, HSE06 missed the measured gap, mostly an edge of absorption, by 0.7 eV on average, and was usually too wide.", "Coordinates of k are in the reciprocal axes of the conventional cell.", "The remaining notes are on the crystal's structure and ground state.", "r²SCAN can choose the wrong magnetic order, or give one to a crystal that really has none."], "caution": "Some of these results are doubtful; see the notes after them.", "structure": {"cell": {"a": 3.868, "b": 13.357, "c": 9.533}, "sites": [["Ba", "4c", 0, 0.251, 0.25], ["Cu", "4c", 0, 0.5306, 0.25], ["Ti", "4a", 0, 0, 0], ["S", "4c", 0, 0.9366, 0.25], ["S", "8f", 0, 0.3767, 0.5497]], "relaxed_in": "r²SCAN", "starting_structure": "a calculated one from the Alexandria database"}, "values": {"refractive_index_at_long_wavelengths": 2.6, "electronic_permittivity": 6.75, "refractive_index_at_589_nm": 2.96, "refractive_index_at_589_nm_by_polarisation": {"along a": 2.96, "along b": 2.55, "along c": 3.32}, "birefringence_at_long_wavelengths": 0.323, "birefringence_at_589_nm": 0.768, "abbe_number": null, "onset_of_direct_absorption_at_1_per_μm_eV": 2.12, "onset_above_band_gap_eV": 0.31, "onset_of_direct_absorption_at_10_per_μm_eV": 2.61, "direct_absorption_at_589_nm_per_μm": 0.66, "efficiency_of_an_ideal_solar_cell_0.5_μm_thick_by_direct_absorption_percent": 16.7}, "ground_state": {"method": "r²SCAN", "program": "dft", "energy_above_hull_meV_per_atom": 44, "magnetic_order": "ferromagnetic", "kind_of_order_is_decided_in_this_method": false}, "notes_on_the_results": {"notes": ["Every transition is moved up by 1.67 eV, which makes the least direct gap 2.08 eV, as in HSE06. The band gap in HSE06 is 1.80 eV, and without phonons nothing is absorbed between the two.", "The transition across r²SCAN's least direct gap, at a point near k = (0.43, 1, 0), is forbidden or nearly so: its Kane energy 2|p|²/m is under 0.01 eV. The first transition at that point whose mean Kane energy is 1 eV or more lies 2.22 eV higher.", "Some polarisation reaches 1 per μm at 2.09 eV, and at 2.45 eV all of them do, a spread of 0.35 eV. By axis, it is first reached at 2.29 eV along a, 2.45 eV along b and 2.09 eV along c.", "Up to 9 eV, the mean ε₂, smoothed, has peaks of 2.3 at 2.7 eV, 6.8 at 3.8 eV and 8.1 at 7.5 eV.", "Light of 589 nm lies above the direct gap, so the index there is the real part of a complex one, which we haven't tested and which can change fast with the wavelength. The mean index rises by 0.2703 from 656 to 486 nm, for an Abbe number of 7.3, which doesn't count, since the crystal absorbs at or near those wavelengths.", "Sunlight (AM1.5G) offers 19.6 mA/cm² above the band gap of 1.80 eV, of which a film 500 nm thick on a mirror, with no reflection at its front, absorbs 12.1 by direct transitions. With only the radiative loss of a perfect absorber with that gap, a film's efficiency would be 16.7%. That is as uncertain as the absorption near the edge.", "The shift exceeds the gap that it corrects, so the strength of the absorption near the edge is uncertain. Where that absorption is strong, the index is uncertain too, even at long wavelengths. In a magnet one shift for all transitions is crude, and those within an ion's own shell, which colour many such crystals, are missing.", "The remaining notes are on the crystal's structure and ground state.", "The magnetic order is undecided, since the lowest states are too close to rank with confidence.", "Without a U, the gap in r²SCAN of a compound with moments on an open d shell can be several times too narrow."]}, "run_times": {"this_property": ["HSE06 single point with band energies (12 atoms, 48 k-points, bands at 5 k-points, spin-polarised): 93 s on 16 vCPUs (AMD EPYC).", "r²SCAN single point with independent-particle optics, 2 runs (12 atoms, 192 k-points, spin-polarised): 41 s (1 k-point for the optics, 36 empty bands) and 7.3 min (68 empty bands) on 16 vCPUs (AMD EPYC).", "Together these used 2.6 vCPU-hours."]}}